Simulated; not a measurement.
{"formula": "La4Mg5Ge6", "space_group": "Cmc2_1", "property": "optical response and colour of a metal", "method": {"name": "r²SCAN", "program": "dft", "known_error": "In our tests on 21 metals, its reflectance near 633 nm missed the measured one by 4 percentage points in the median, but by 19 to 28 in copper, TiN and AuAl₂, and in an earlier test by 38 in VN."}, "notes": ["The spectrum is that of independent particles, without local fields or spin–orbit coupling. The free electrons' damping isn't calculated, but taken as 0.1 eV. The transitions between bands are smeared by 0.1 eV, and their lifetimes, which would smooth peaks and dips, are left out.", "A reflectance is a flat surface's at normal incidence, and the colour is that of its mirror reflection in daylight. They and ε are means over polarisations. The film is free-standing and has that mean ε, and the sunlight is AM1.5G. The sphere is far smaller than the wavelength, and a value for a range is a mean over photon energy.", "r²SCAN misplaces the f levels of La, so the transitions from or to them are unreliable."], "caution": "Some of these results are doubtful; see the notes after them.", "values": {"unscreened_plasma_energy_of_free_electrons_eV": null, "polarisation_of_plasmon_and_onset": "none, as they are those of the mean ε", "lowest_plasmon_eV": null, "interband_onset_eV": null, "reflectance_percent": {"450 nm": 50, "550 nm": 51, "633 nm": 51, "650 nm": 51}, "permittivity_at_633_nm": {"ε1": 13, "ε2": 23}, "interband_ε2": {"0.5 eV": 14, "0.75 eV": 11, "1 eV": 11, "1.25 eV": 12, "1.5 eV": 15, "2 eV": 23, "3 eV": 16, "5 eV": 7.9}, "colour_CIELAB": {"L*": 77, "a*": 0, "b*": 1, "C*": 1}, "sunlight_absorbed_by_an_opaque_piece_percent": 52, "daylight_through_a_10_nm_film_percent": 20, "width_of_hyperbolic_range_eV": 0.0, "absorption_of_a_small_sphere_in_water_um2_per_um3": {"400 to 700 nm": 11, "700 to 1350 nm": 2.6}, "mean_interband_ε2_from_800_to_2500_nm": 12}, "structure": {"cell": {"a": 4.513, "b": 20.185, "c": 16.257}, "sites": [["La", "4a", 0, 0.0118, 0], ["La", "4a", 0, 0.0319, 0.2623], ["La", "4a", 0, 0.1668, 0.8013], ["La", "4a", 0, 0.1764, 0.4426], ["Mg", "4a", 0, 0.1539, 0.1219], ["Mg", "4a", 0, 0.3006, 0.1199], ["Mg", "4a", 0, 0.3413, 0.7622], ["Mg", "4a", 0, 0.3512, 0.4809], ["Mg", "4a", 0, 0.4403, 0.1667], ["Ge", "4a", 0, 0.1147, 0.619], ["Ge", "4a", 0, 0.2233, 0.9802], ["Ge", "4a", 0, 0.2289, 0.2626], ["Ge", "4a", 0, 0.4289, 0.625], ["Ge", "4a", 0, 0.4339, 0.8957], ["Ge", "4a", 0, 0.4447, 0.3501]], "relaxed_in": "r²SCAN", "starting_structure": "a measured one from the Crystallography Open Database"}, "ground_state": {"method": "r²SCAN", "program": "dft", "energy_above_hull_meV_per_atom": 0, "magnetic_order": "none"}, "notes_on_the_results": {"notes": ["In this method it is a semimetal, whose few free carriers depend on how the Fermi level is smeared. Their plasma energy comes out about 0.8 eV (1.1 along a, 0.6 along b and 0.7 along c), which is too rough to count as a value, and the plasmon gets none either.", "Up to 8 eV, the mean ε₂ of the transitions between bands has a local peak of 23 at 1.9 eV. It is already over 1 at 0.3 eV, the lowest energy that is looked at, so no onset is given.", "At 633 nm, depending on the polarisation, it reflects 49% along a, 50% along b and 55% along c, a contrast of 6 points.", "The absorption of a small sphere of it in water has no strong, clear peak between 0.5 and 5 eV, but rises to 66 μm² per μm³ by 5 eV. The sphere's plasmon needs ε₁ near −3.5 and a small ε₂.", "From 2.93 eV to 3.33 eV, ε₁ is negative for one polarisation and positive for another, and that is the widest of several such stretches. But to count as hyperbolic it has to be larger in size than ε₂ in both, and no such range is 0.05 eV wide. Within that stretch it comes nearest at 3.13 eV, where ε is 0.39 + 15i along a, −0.70 + 16i along b and 0.65 + 15i along c.", "The remaining notes are on the crystal's structure and ground state.", "The ground state's bands, in r²SCAN, touch or overlap only slightly, and that functional can close a real gap."]}, "run_times": {"this_property": ["r²SCAN single point with independent-particle optics (30 atoms, 96 k-points, 300 empty bands): 6.3 h on 16 vCPUs (AMD EPYC)."]}}